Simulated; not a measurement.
{"formula": "TiGeSe6", "space_group": "C2/m", "property": "band gap under pressure", "method": {"name": "r²SCAN+rVV10, from cells of slightly less and more volume with the shape and atoms relaxed, at 0 K", "program": "dft", "known_error": "In our tests of r²SCAN on nine mostly stiff crystals without moments, the gap's dE/d ln V was on average 1.0 eV from the measured one and its dE/dP 7 meV per GPa, though a soft crystal's error per GPa can be many times that."}, "notes": ["Its molecules, chains or layers are only weakly bound to one another, so the modulus, and any slope per GPa, is rough."], "caution": "Some of these results are doubtful; see the notes after them.", "values": {"gap_slope_with_pressure_meV_per_GPa": -30.7, "gap_slope_with_log_volume_eV": 0.78, "least_direct_gap_slope_with_log_volume_eV": 1.85, "hydrostatic_bulk_modulus_GPa": 25.4}, "structure": {"cell": {"a": 13.291, "b": 3.571, "c": 16.373, "beta": 104.65}, "sites": [["Ti", "4i", 0.2408, 0, 0.2523], ["Ge", "4i", 0.2143, 0, 0.4056], ["Se", "4i", 0.1031, 0, 0.1057], ["Se", "4i", 0.1214, 0, 0.6683], ["Se", "4i", 0.1681, 0, 0.8185], ["Se", "4i", 0.3431, 0, 0.9814], ["Se", "4i", 0.374, 0, 0.5334], ["Se", "4i", 0.4056, 0, 0.7574]], "relaxed_in": "r²SCAN+rVV10", "starting_structure": "a guess, made by putting other elements into another crystal's structure, and relaxing or resizing it with learned potentials"}, "ground_state": {"method": "r²SCAN+rVV10", "program": "dft", "energy_above_hull_meV_per_atom": 73, "band_gap_eV": 0.57, "magnetic_order": "none"}, "notes_on_the_results": {"notes": ["With 2% less and more volume (steps of 0.02 in ln V), and the shape and atoms relaxed, the pressure changes by +0.56 and −0.46 GPa, which is a bulk modulus of 25.4 GPa. Each 1% of volume changes a by 0.60%, b by 0.08% and c by 0.32%, and the angles too.", "The r²SCAN+rVV10 gap changes by −15 meV when squeezed and by +16 meV when stretched, so dE/d ln V is 0.78 eV and dE/dP is −30.7 meV per GPa.", "The least direct gap changes by −36 meV when squeezed and by +38 meV when stretched, so its dE/d ln V is 1.85 eV and its dE/dP is −73.0 meV per GPa.", "A slope of under 1 eV in the volume is within the method's error, so even its sign is unsure.", "The remaining notes are on the crystal's structure and ground state.", "At its size, the gap in r²SCAN+rVV10 is typically 20 to 40% too narrow, by our tests, and can be under half the real one."]}, "run_times": {"this_property": ["r²SCAN+rVV10 relaxation in a fixed cell, 7 runs (16 atoms, 108 k-points): from 19 s (1 step) to 89 s (8 steps) on 16 vCPUs (Intel Xeon), summing to 6.5 min.", "r²SCAN+rVV10 single point with band energies, 3 runs (16 atoms, 80 k-points, bands at 43 k-points): 20 to 27 s each on 16 vCPUs (Intel Xeon), summing to 70 s.", "Together these used 2.0 vCPU-hours."]}}